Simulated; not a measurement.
{"formula": "Nb2Se3", "space_group": "C2/m", "property": "orbital make-up of the electronic states", "method": {"name": "r²SCAN, with Löwdin's projections of the states", "program": "our DFT code", "known_error": "In our tests on 61 crystals, our DFT code and VASP agreed within 0.05 eV on a centre and 1 point on a share nine times in ten, but another choice of orbitals often changes a share by 10 to 60% of itself, and typically moves a centre by 0.1 eV, or by 0.3 for an early metal's d and 0.7 for a metal's p."}, "notes": ["Our DFT code projects the states on free atoms' orbitals, made orthogonal by Löwdin's method, and our own script averages over energy, so counts and shares are approximate.", "A shell's centre is the mean energy of the middle 80% of its filled states, over all its element's atoms, and its marks are the means around their 10% and 90% points. Its count includes its share of the bonds, so a formally empty shell has one too.", "Energies are from the Fermi level, and states are counted down to −17 eV. A shell may have gaps between its marks, so its centre is a mean and needn't be a level. Weight in a distant band can pull a mark far out, and the centre too.", "Densities of states are of both spins, and are converged to about 5%, except beside narrow peaks and in dips. Those at the Fermi level are averaged over about 0.1 eV, so beside a steep edge they take in its tail.", "The rest of the states lies in shells that aren't named, such as most elements' outer s, or in no orbital, as between the atoms. Most metals' empty p shells aren't projected on, so their neighbours' counts and shares take in part of that weight.", "These states are calculated without spin–orbit coupling, which would split Se 4p."], "caution": "The crystal's structure or ground state is in some doubt; see the notes after the results.", "values": {"filled_shells": {"Nb 4d": {"electrons_per_atom": 4.2, "centre_eV": -2.78, "lower_mark_eV": null, "upper_mark_eV": -0.5}, "Se 4p": {"electrons_per_atom": 4.3, "centre_eV": -3.76, "lower_mark_eV": -5.6, "upper_mark_eV": -1.6}}, "states_at_the_fermi_level_per_eV_per_atom": 0.37, "mean_states_per_eV_per_atom_in_ranges_from_the_fermi_level": {"−1.5 to 0 eV": 0.56, "−0.3 to 0 eV": 0.36, "0 to 0.3 eV": 0.46, "0 to 1.5 eV": 0.37}, "shares_at_the_fermi_level_percent": {"Nb 4d": 75, "Se 4p": 21, "the rest": 3}, "states_at_the_fermi_level_per_eV_per_atom_of_its_element": {"Nb 4d": 0.7, "Se 4p": 0.13}}, "structure": {"cell": {"a": 14.25, "b": 3.464, "c": 10.039, "beta": 123.05}, "sites": [["Nb", "4i", 0.1645, 0, 0.3776], ["Nb", "4i", 0.2548, 0, 0.1289], ["Se", "4i", 0.0954, 0, 0.8298], ["Se", "4i", 0.3699, 0, 0.4609], ["Se", "4i", 0.3767, 0, 0.8468]], "relaxed_in": "r²SCAN", "starting_structure": "a calculated one from the Alexandria database"}, "ground_state": {"method": "r²SCAN", "program": "our DFT code", "energy_above_hull_meV_per_atom": 38, "magnetic_order": "ferromagnetic", "kind_of_order_is_decided_in_this_method": false}, "notes_on_the_results": {"notes": ["Part of Nb 4d lies far down, among the s bands, which pull its lower mark down to −7.8 eV, so that isn't given as a value.", "Within 1.5 eV of the Fermi level the density of states, per eV and atom and averaged over about 0.1 eV, is highest (0.73) at −0.90 eV. It stays above half of that from −1.78 to −0.18 eV, which reaches beyond those 1.5 eV. Within 1.5 eV of the Fermi level it is lowest (0.15) at +0.70 eV.", "The remaining notes are on the crystal's structure and ground state.", "The magnetic order is undecided, since the lowest states are too close to rank with confidence. DFT often gives a metal weak moments that the real one lacks, so this one's may not be real."]}, "run_times": {"this_property": ["Our DFT code, r²SCAN single point with density of states (10 atoms, 11×11×11 k-mesh, 20×20×20 k-mesh for the density of states, spin-polarised): 6.6 min on 16 vCPUs (AMD EPYC)."]}}